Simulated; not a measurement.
{"material": "amorphous Sc₀.₈Hf₀.₂O₁.₆ on 4H-SiC", "family": "amorphous insulators on GaN and silicon carbide", "design": {"channel": "4H-SiC", "host": "Sc", "guest": "Hf", "share": 0.2, "nitrogen": 0}, "what": "one periodic stack of amorphous Sc₀.₈Hf₀.₂O₁.₆ and 4H-SiC(0001), with two interfaces", "formula": "Hf8Sc32C120H24O76Si120", "method": "Quenched from the melt with the learned potential PET-MAD, and partly relaxed in r²SCAN with the channel's inner planes held. The barriers use this stack's line-up, HSE06 edges for the channel, and dielectric-dependent PBE0 edges for the vibrating glass. The channel is two mirrored halves, whose backs are capped with hydrogen and face each other across a gap.", "check_against_measurements": {"summary": "Barriers for holes were compared with 18 photoemission values from three groups, mostly of simple oxides on GaN. A change of insulator within one group's values was 0.63 eV off, against 1.03 eV for predicting no change, but among the metal oxides alone it was hardly better than predicting no change. Barriers for electrons failed the same check (1.6 eV off, no better than no change), and oxynitrides, the interface's own dipole and the other properties are unchecked.", "properties": {"barrier for holes": {"bar": "missed, with an error in a change of 0.63 eV, where 0.5 was allowed and predicting no change gives 1.03", "least_change_taken_as_resolved": "0.65 eV"}}, "failed": {"barrier for electrons": "an error in a change of 1.63 eV, against a bar of 0.50 and 1.60 for predicting no change"}}, "known_limit": "Against 12 measured cases on GaN and SiC, ten of this method's conduction edges were within about 0.8 eV, as often high as low. MgO's was about 3 eV too low, and that of an oxide of Al and Ti 1.5 eV too high. So a change in the barrier for electrons between insulators was no better than predicting none.", "caveats": ["By our own rule, a cell is partly crystallised if its cations' strongest Bragg peak is over half a perfect crystal's. Glassy ones have 0.15 to 0.4 of it, and some lie between.", "The hybrid's gaps of these glasses can miss those of real films by about 2 eV either way. Silica's is 9.9 eV against a measured 8.9 (Afanas'ev and Stesmans, 2000), and MgO's barriers on GaN are 2.3 eV for holes and 0.1 for electrons, against a measured 1.2 and 2.8 (Supardan and colleagues, 2019)."], "quench_ps": 13.8, "partly_crystallised": false, "strongest_bragg_peak_of_the_cations": 0.312, "barriers_ev": {"electrons": 0.718, "holes": 2.12}, "r2scan_gap_at_one_k_point_ev": 2.986, "largest_force_left_ev_angstrom": 0.065, "structure_from_learned_potential": {"lattice_angstrom": [[9.228, 5.328, 0.0], [-9.228, 5.328, 0.0], [0.0, 0.0, 46.389]], "sites_fractional": [["Si", 0.0072, 0.505, 0.5905], ["Si", 0.1684, 0.8345, 0.5906], ["Si", 0.0031, 0.9995, 0.5907], ["Si", 0.1726, 0.3339, 0.5912], ["Si", 0.3373, 0.6681, 0.5907], ["Si", 0.3398, 0.1698, 0.592], ["Si", 0.5045, 0.5007, 0.5901], ["Si", 0.6704, 0.834, 0.591], ["Si", 0.5039, 0.0006, 0.5911], ["Si", 0.6742, 0.3339, 0.591], ["Si", 0.8354, 0.6674, 0.5913], ["Si", 0.8378, 0.1659, 0.5909], ["C", 0.1716, 0.6699, 0.5768], ["C", 0.3366, 0.0015, 0.5782], ["C", 0.171, 0.1666, 0.5777], ["C", 0.3368, 0.501, 0.5774], ["C", 0.5037, 0.8343, 0.5775], ["C", 0.5056, 0.334, 0.5775], ["C", 0.6703, 0.6679, 0.5773], ["C", 0.8368, 0.9998, 0.5771], ["C", 0.6707, 0.1661, 0.5773], ["C", 0.8384, 0.5027, 0.5775], ["C", 0.0017, 0.8331, 0.5774], ["C", 0.0045, 0.3352, 0.5782], ["Si", 0.1674, 0.6673, 0.5363], ["Si", 0.3338, 0.0004, 0.5369], ["Si", 0.1675, 0.1666, 0.5368], ["Si", 0.3336, 0.5001, 0.5366], ["Si", 0.5006, 0.8336, 0.5367], ["Si", 0.5008, 0.3332, 0.5367], ["Si", 0.6674, 0.667, 0.5365], ["Si", 0.8337, 0.9999, 0.5365], ["Si", 0.6672, 0.1664, 0.5366], ["Si", 0.8341, 0.5006, 0.5366], ["Si", 1.0, 0.8331, 0.5366], ["Si", 0.0007, 0.3336, 0.5369], ["C", 0.1667, 0.5, 0.523], ["C", 0.3333, 0.8333, 0.523], ["C", 0.1667, 1.0, 0.523], ["C", 0.3333, 0.3333, 0.523], ["C", 0.5, 0.6667, 0.523], ["C", 0.5, 0.1667, 0.523], ["C", 0.6667, 0.5, 0.523], ["C", 0.8333, 0.8333, 0.523], ["C", 0.6667, 1.0, 0.523], ["C", 0.8333, 0.3333, 0.523], ["C", 0.0, 0.6667, 0.523], ["C", 0.0, 0.1667, 0.523], ["Si", 0.1667, 0.5, 0.4822], ["Si", 0.3333, 0.8333, 0.4822], ["Si", 0.1667, 1.0, 0.4822], ["Si", 0.3333, 0.3333, 0.4822], ["Si", 0.5, 0.6667, 0.4822], ["Si", 0.5, 0.1667, 0.4822], ["Si", 0.6667, 0.5, 0.4822], ["Si", 0.8333, 0.8333, 0.4822], ["Si", 0.6667, 1.0, 0.4822], ["Si", 0.8333, 0.3333, 0.4822], ["Si", 0.0, 0.6667, 0.4822], ["Si", 0.0, 0.1667, 0.4822], ["C", 0.1667, 0.6667, 0.4686], ["C", 0.3333, 0.0, 0.4686], ["C", 0.1667, 0.1667, 0.4686], ["C", 0.3333, 0.5, 0.4686], ["C", 0.5, 0.8333, 0.4686], ["C", 0.5, 0.3333, 0.4686], ["C", 0.6667, 0.6667, 0.4686], ["C", 0.8333, 0.0, 0.4686], ["C", 0.6667, 0.1667, 0.4686], ["C", 0.8333, 0.5, 0.4686], ["C", 0.0, 0.8333, 0.4686], ["C", 0.0, 0.3333, 0.4686], ["Si", 0.1667, 0.6667, 0.4279], ["Si", 0.3333, 0.0, 0.4279], ["Si", 0.1667, 0.1667, 0.4279], ["Si", 0.3333, 0.5, 0.4279], ["Si", 0.5, 0.8333, 0.4279], ["Si", 0.5, 0.3333, 0.4279], ["Si", 0.6667, 0.6667, 0.4279], ["Si", 0.8333, 0.0, 0.4279], ["Si", 0.6667, 0.1667, 0.4279], ["Si", 0.8333, 0.5, 0.4279], ["Si", 0.0, 0.8333, 0.4279], ["Si", 0.0, 0.3333, 0.4279], ["C", 1.0, 0.5, 0.4145], ["C", 0.1667, 0.8333, 0.4145], ["C", 0.0, 0.0, 0.4145], ["C", 0.1667, 0.3333, 0.4145], ["C", 0.3333, 0.6667, 0.4145], ["C", 0.3333, 0.1667, 0.4145], ["C", 0.5, 0.5, 0.4145], ["C", 0.6667, 0.8333, 0.4145], ["C", 0.5, 1.0, 0.4145], ["C", 0.6667, 0.3333, 0.4145], ["C", 0.8333, 0.6667, 0.4145], ["C", 0.8333, 0.1667, 0.4145], ["Si", 1.0, 0.5, 0.3736], ["Si", 0.1667, 0.8333, 0.3736], ["Si", 0.0, 0.0, 0.3736], ["Si", 0.1667, 0.3333, 0.3736], ["Si", 0.3333, 0.6667, 0.3736], ["Si", 0.3333, 0.1667, 0.3736], ["Si", 0.5, 0.5, 0.3736], ["Si", 0.6667, 0.8333, 0.3736], ["Si", 0.5, 1.0, 0.3736], ["Si", 0.6667, 0.3333, 0.3736], ["Si", 0.8333, 0.6667, 0.3736], ["Si", 0.8333, 0.1667, 0.3736], ["C", 0.1667, 0.6667, 0.36], ["C", 0.3333, 0.0, 0.36], ["C", 0.1667, 0.1667, 0.36], ["C", 0.3333, 0.5, 0.36], ["C", 0.5, 0.8333, 0.36], ["C", 0.5, 0.3333, 0.36], ["C", 0.6667, 0.6667, 0.36], ["C", 0.8333, 0.0, 0.36], ["C", 0.6667, 0.1667, 0.36], ["C", 0.8333, 0.5, 0.36], ["C", 0.0, 0.8333, 0.36], ["C", 0.0, 0.3333, 0.36], ["H", 0.1667, 0.6667, 0.337], ["H", 0.3333, 0.0, 0.337], ["H", 0.1667, 0.1667, 0.337], ["H", 0.3333, 0.5, 0.337], ["H", 0.5, 0.8333, 0.337], ["H", 0.5, 0.3333, 0.337], ["H", 0.6667, 0.6667, 0.337], ["H", 0.8333, 0.0, 0.337], ["H", 0.6667, 0.1667, 0.337], ["H", 0.8333, 0.5, 0.337], ["H", 0.0, 0.8333, 0.337], ["H", 0.0, 0.3333, 0.337], ["Si", 0.9998, 0.5053, 0.0001], ["Si", 0.1656, 0.8381, 0.9998], ["Si", 0.9972, 0.004, 0.9999], ["Si", 0.1641, 0.3383, 0.9995], ["Si", 0.3337, 0.6723, 0.9991], ["Si", 0.3291, 0.1699, 0.9997], ["Si", 0.5014, 0.5075, 0.9999], ["Si", 0.6674, 0.8399, 0.0008], ["Si", 0.5026, 0.0071, 0.0003], ["Si", 0.6627, 0.3358, 0.9981], ["Si", 0.8335, 0.6706, 0.9996], ["Si", 0.8344, 0.1731, 0.0007], ["C", 0.1673, 0.6717, 0.0131], ["C", 0.3333, 0.004, 0.0131], ["C", 0.1644, 0.1712, 0.0133], ["C", 0.3328, 0.5048, 0.0128], ["C", 0.4994, 0.8376, 0.0134], ["C", 0.4977, 0.3373, 0.0127], ["C", 0.6682, 0.6722, 0.0135], ["C", 0.8326, 0.0051, 0.014], ["C", 0.667, 0.1723, 0.0135], ["C", 0.8309, 0.5022, 0.0127], ["C", 0.9995, 0.8369, 0.0133], ["C", 0.0, 0.3389, 0.0138], ["Si", 0.167, 0.6676, 0.0541], ["Si", 0.3333, 0.0006, 0.0541], ["Si", 0.1664, 0.1676, 0.0541], ["Si", 0.3331, 0.5007, 0.0539], ["Si", 0.4997, 0.8339, 0.0542], ["Si", 0.4996, 0.334, 0.0538], ["Si", 0.6671, 0.6675, 0.0543], ["Si", 0.8333, 0.0009, 0.0545], ["Si", 0.6667, 0.1679, 0.0542], ["Si", 0.8325, 0.5, 0.0538], ["Si", 0.9999, 0.8338, 0.0541], ["Si", 0.0001, 0.3343, 0.0544], ["C", 0.1667, 0.5, 0.0677], ["C", 0.3333, 0.8333, 0.0677], ["C", 0.1667, 1.0, 0.0677], ["C", 0.3333, 0.3333, 0.0677], ["C", 0.5, 0.6667, 0.0677], ["C", 0.5, 0.1667, 0.0677], ["C", 0.6667, 0.5, 0.0677], ["C", 0.8333, 0.8333, 0.0677], ["C", 0.6667, 1.0, 0.0677], ["C", 0.8333, 0.3333, 0.0677], ["C", 0.0, 0.6667, 0.0677], ["C", 0.0, 0.1667, 0.0677], ["Si", 0.1667, 0.5, 0.1086], ["Si", 0.3333, 0.8333, 0.1086], ["Si", 0.1667, 1.0, 0.1086], ["Si", 0.3333, 0.3333, 0.1086], ["Si", 0.5, 0.6667, 0.1086], ["Si", 0.5, 0.1667, 0.1086], ["Si", 0.6667, 0.5, 0.1086], ["Si", 0.8333, 0.8333, 0.1086], ["Si", 0.6667, 1.0, 0.1086], ["Si", 0.8333, 0.3333, 0.1086], ["Si", 0.0, 0.6667, 0.1086], ["Si", 0.0, 0.1667, 0.1086], ["C", 0.1667, 0.6667, 0.1221], ["C", 0.3333, 0.0, 0.1221], ["C", 0.1667, 0.1667, 0.1221], ["C", 0.3333, 0.5, 0.1221], ["C", 0.5, 0.8333, 0.1221], ["C", 0.5, 0.3333, 0.1221], ["C", 0.6667, 0.6667, 0.1221], ["C", 0.8333, 0.0, 0.1221], ["C", 0.6667, 0.1667, 0.1221], ["C", 0.8333, 0.5, 0.1221], ["C", 0.0, 0.8333, 0.1221], ["C", 0.0, 0.3333, 0.1221], ["Si", 0.1667, 0.6667, 0.1628], ["Si", 0.3333, 0.0, 0.1628], ["Si", 0.1667, 0.1667, 0.1628], ["Si", 0.3333, 0.5, 0.1628], ["Si", 0.5, 0.8333, 0.1628], ["Si", 0.5, 0.3333, 0.1628], ["Si", 0.6667, 0.6667, 0.1628], ["Si", 0.8333, 0.0, 0.1628], ["Si", 0.6667, 0.1667, 0.1628], ["Si", 0.8333, 0.5, 0.1628], ["Si", 0.0, 0.8333, 0.1628], ["Si", 0.0, 0.3333, 0.1628], ["C", 1.0, 0.5, 0.1763], ["C", 0.1667, 0.8333, 0.1763], ["C", 0.0, 0.0, 0.1763], ["C", 0.1667, 0.3333, 0.1763], ["C", 0.3333, 0.6667, 0.1763], ["C", 0.3333, 0.1667, 0.1763], ["C", 0.5, 0.5, 0.1763], ["C", 0.6667, 0.8333, 0.1763], ["C", 0.5, 1.0, 0.1763], ["C", 0.6667, 0.3333, 0.1763], ["C", 0.8333, 0.6667, 0.1763], ["C", 0.8333, 0.1667, 0.1763], ["Si", 1.0, 0.5, 0.2171], ["Si", 0.1667, 0.8333, 0.2171], ["Si", 0.0, 0.0, 0.2171], ["Si", 0.1667, 0.3333, 0.2171], ["Si", 0.3333, 0.6667, 0.2171], ["Si", 0.3333, 0.1667, 0.2171], ["Si", 0.5, 0.5, 0.2171], ["Si", 0.6667, 0.8333, 0.2171], ["Si", 0.5, 1.0, 0.2171], ["Si", 0.6667, 0.3333, 0.2171], ["Si", 0.8333, 0.6667, 0.2171], ["Si", 0.8333, 0.1667, 0.2171], ["C", 0.1667, 0.6667, 0.2307], ["C", 0.3333, 0.0, 0.2307], ["C", 0.1667, 0.1667, 0.2307], ["C", 0.3333, 0.5, 0.2307], ["C", 0.5, 0.8333, 0.2307], ["C", 0.5, 0.3333, 0.2307], ["C", 0.6667, 0.6667, 0.2307], ["C", 0.8333, 0.0, 0.2307], ["C", 0.6667, 0.1667, 0.2307], ["C", 0.8333, 0.5, 0.2307], ["C", 0.0, 0.8333, 0.2307], ["C", 0.0, 0.3333, 0.2307], ["H", 0.1667, 0.6667, 0.2538], ["H", 0.3333, 0.0, 0.2538], ["H", 0.1667, 0.1667, 0.2538], ["H", 0.3333, 0.5, 0.2538], ["H", 0.5, 0.8333, 0.2538], ["H", 0.5, 0.3333, 0.2538], ["H", 0.6667, 0.6667, 0.2538], ["H", 0.8333, 0.0, 0.2538], ["H", 0.6667, 0.1667, 0.2538], ["H", 0.8333, 0.5, 0.2538], ["H", 0.0, 0.8333, 0.2538], ["H", 0.0, 0.3333, 0.2538], ["O", 0.1589, 0.431, 0.9095], ["Sc", 0.9158, 0.0926, 0.8812], ["Sc", 0.4421, 0.0996, 0.6584], ["Sc", 0.1305, 0.0216, 0.9356], ["Sc", 0.0488, 0.8357, 0.7636], ["O", 0.4936, 0.6294, 0.9097], ["O", 0.3167, 0.1597, 0.9644], ["O", 0.0398, 0.0028, 0.6832], ["O", 0.9395, 0.3748, 0.68], ["O", 0.8403, 0.6386, 0.7526], ["O", 0.5588, 0.2932, 0.89], ["O", 0.8097, 0.7519, 0.6848], ["O", 0.4644, 0.5382, 0.68], ["O", 0.9009, 0.4597, 0.9129], ["O", 0.1661, 0.8395, 0.9638], ["Sc", 0.4715, 0.6872, 0.7068], ["O", 0.8316, 0.6696, 0.6274], ["O", 0.9301, 0.4348, 0.7941], ["Sc", 0.9796, 0.3498, 0.9366], ["O", 0.702, 0.9946, 0.8566], ["O", 0.2467, 0.6248, 0.6946], ["O", 0.8223, 0.1817, 0.9087], ["O", 0.114, 0.0271, 0.7868], ["Sc", 0.9701, 0.6429, 0.9342], ["Sc", 0.0132, 0.1599, 0.6518], ["O", 0.3544, 0.1818, 0.6275], ["O", 0.1501, 0.2379, 0.7366], ["O", 0.7349, 0.601, 0.9068], ["O", 0.3285, 0.6712, 0.626], ["Sc", 0.587, 0.8214, 0.884], ["Hf", 0.2611, 0.8136, 0.7179], ["O", 0.1768, 0.5931, 0.849], ["O", 0.9313, 0.9514, 0.8529], ["Hf", 0.1979, 0.6957, 0.653], ["O", 0.0018, 0.5116, 0.9648], ["O", 0.6144, 0.835, 0.6821], ["Sc", 0.7121, 0.558, 0.7128], ["O", 0.8379, 0.1795, 0.9653], ["Sc", 0.6779, 0.6917, 0.9394], ["O", 0.0984, 0.6755, 0.7426], ["Sc", 0.5384, 0.491, 0.8857], ["O", 0.2338, 0.0127, 0.855], ["Sc", 0.8163, 0.9272, 0.7058], ["O", 0.4367, 0.8411, 0.7357], ["O", 0.6952, 0.3351, 0.6257], ["Sc", 0.7002, 0.0161, 0.938], ["Sc", 0.6049, 0.9793, 0.7659], ["O", 0.3063, 0.8894, 0.676], ["Sc", 0.7353, 0.7465, 0.7672], ["O", 0.1754, 0.2879, 0.6807], ["Sc", 0.1706, 0.8432, 0.8827], ["O", 0.1796, 0.3248, 0.6266], ["O", 0.8323, 0.6709, 0.9639], ["Sc", 0.3299, 0.4784, 0.9369], ["O", 0.6084, 0.6597, 0.732], ["O", 0.3911, 0.3455, 0.9177], ["O", 0.3799, 0.2148, 0.6846], ["O", 0.5087, 0.5283, 0.9646], ["Hf", 0.3401, 0.8481, 0.9384], ["O", 0.0102, 0.6638, 0.6723], ["O", 0.5104, 0.0095, 0.9645], ["O", 0.6213, 0.1361, 0.6781], ["Sc", 0.1118, 0.4013, 0.7053], ["Sc", 0.6716, 0.0044, 0.6532], ["O", 0.5143, 0.9138, 0.9128], ["Hf", 0.9167, 0.4902, 0.7541], ["O", 0.2092, 0.9643, 0.7306], ["O", 0.8438, 0.1538, 0.6262], ["O", 0.67, 0.833, 0.6265], ["O", 0.0199, 0.5243, 0.6262], ["Sc", 0.0083, 0.5852, 0.8289], ["O", 0.1086, 0.1271, 0.9005], ["Sc", 0.814, 0.2423, 0.8157], ["O", 0.9988, 0.2645, 0.8548], ["Sc", 0.6424, 0.6608, 0.6545], ["O", 0.506, 0.5022, 0.6253], ["O", 0.8763, 0.0927, 0.8018], ["O", 0.3412, 0.3809, 0.8623], ["O", 0.6714, 0.8479, 0.9652], ["Sc", 0.0678, 0.9137, 0.8247], ["Hf", 0.2021, 0.1314, 0.7086], ["Sc", 0.3597, 0.3566, 0.6549], ["O", 0.1595, 0.8304, 0.6264], ["O", 0.7476, 0.3886, 0.7261], ["Hf", 0.7572, 0.9002, 0.8242], ["O", 0.8523, 0.8007, 0.8036], ["Hf", 0.8441, 0.4613, 0.6556], ["O", 0.1585, 0.3502, 0.9642], ["Sc", 0.852, 0.7684, 0.8794], ["O", 0.766, 0.8905, 0.9086], ["O", 0.851, 0.0941, 0.6809], ["Sc", 0.9856, 0.8289, 0.6558], ["Sc", 0.3003, 0.1842, 0.8809], ["O", 0.8253, 0.3919, 0.8466], ["O", 0.972, 0.3525, 0.7363], ["O", 0.0024, 0.9945, 0.6264], ["Sc", 0.7801, 0.2203, 0.7087], ["O", 0.9934, 0.0035, 0.9651], ["O", 0.6441, 0.3253, 0.9632], ["Sc", 0.0062, 0.1087, 0.768], ["O", 0.6217, 0.827, 0.789], ["O", 0.688, 0.4824, 0.6733], ["Hf", 0.1792, 0.4283, 0.8673], ["O", 0.0829, 0.7588, 0.8007], ["O", 0.6462, 0.1389, 0.7912], ["Sc", 0.7612, 0.3215, 0.8855], ["O", 0.3372, 0.6821, 0.9631], ["O", 0.6533, 0.7076, 0.8579], ["O", 0.9088, 0.9168, 0.7457], ["O", 0.5096, 0.0043, 0.6266], ["O", 0.7512, 0.0498, 0.7348], ["O", 0.9946, 0.7315, 0.8565], ["Sc", 0.4833, 0.2363, 0.9347], ["O", 0.0155, 0.8319, 0.9108], ["O", 0.3148, 0.0264, 0.9147], ["O", 0.1846, 0.7159, 0.9126]]}, "structure_after_r2scan": {"lattice_angstrom": [[9.228, 5.328, 0.0], [-9.228, 5.328, 0.0], [0.0, 0.0, 46.389]], "sites_fractional": [["Si", 0.0045, 0.502, 0.5902], ["Si", 0.1659, 0.8324, 0.5903], ["Si", 0.0001, 0.9964, 0.5907], ["Si", 0.1688, 0.3302, 0.5915], ["Si", 0.3347, 0.6654, 0.5906], ["Si", 0.3371, 0.1673, 0.5918], ["Si", 0.5008, 0.4971, 0.5903], ["Si", 0.6676, 0.8308, 0.5909], ["Si", 0.5009, 0.9978, 0.5908], ["Si", 0.6708, 0.3305, 0.5905], ["Si", 0.8321, 0.6631, 0.5913], ["Si", 0.8343, 0.1624, 0.5909], ["C", 0.1693, 0.6676, 0.5768], ["C", 0.3341, 0.9992, 0.578], ["C", 0.1682, 0.1639, 0.5778], ["C", 0.3337, 0.4978, 0.5776], ["C", 0.5015, 0.8318, 0.5774], ["C", 0.5031, 0.3318, 0.5774], ["C", 0.6673, 0.6646, 0.5775], ["C", 0.8344, 0.9972, 0.5771], ["C", 0.6681, 0.1634, 0.5772], ["C", 0.8359, 0.4996, 0.5773], ["C", 0.9987, 0.8301, 0.5774], ["C", 0.0016, 0.3322, 0.5783], ["Si", 0.1671, 0.667, 0.5363], ["Si", 0.3334, 0.0, 0.5368], ["Si", 0.167, 0.1661, 0.5368], ["Si", 0.333, 0.4994, 0.5367], ["Si", 0.5003, 0.8331, 0.5366], ["Si", 0.5004, 0.3328, 0.5367], ["Si", 0.6669, 0.6663, 0.5366], ["Si", 0.8333, 0.9993, 0.5366], ["Si", 0.6669, 0.1659, 0.5366], ["Si", 0.8337, 0.5002, 0.5366], ["Si", 0.9994, 0.8325, 0.5366], ["Si", 0.0002, 0.333, 0.5369], ["C", 0.1667, 0.5, 0.523], ["C", 0.3333, 0.8333, 0.523], ["C", 0.1667, 1.0, 0.523], ["C", 0.3333, 0.3333, 0.523], ["C", 0.5, 0.6667, 0.523], ["C", 0.5, 0.1667, 0.523], ["C", 0.6667, 0.5, 0.523], ["C", 0.8333, 0.8333, 0.523], ["C", 0.6667, 1.0, 0.523], ["C", 0.8333, 0.3333, 0.523], ["C", 0.0, 0.6667, 0.523], ["C", 0.0, 0.1667, 0.523], ["Si", 0.1667, 0.5, 0.4822], ["Si", 0.3333, 0.8333, 0.4822], ["Si", 0.1667, 1.0, 0.4822], ["Si", 0.3333, 0.3333, 0.4822], ["Si", 0.5, 0.6667, 0.4822], ["Si", 0.5, 0.1667, 0.4822], ["Si", 0.6667, 0.5, 0.4822], ["Si", 0.8333, 0.8333, 0.4822], ["Si", 0.6667, 1.0, 0.4822], ["Si", 0.8333, 0.3333, 0.4822], ["Si", 0.0, 0.6667, 0.4822], ["Si", 0.0, 0.1667, 0.4822], ["C", 0.1667, 0.6667, 0.4686], ["C", 0.3333, 0.0, 0.4686], ["C", 0.1667, 0.1667, 0.4686], ["C", 0.3333, 0.5, 0.4686], ["C", 0.5, 0.8333, 0.4686], ["C", 0.5, 0.3333, 0.4686], ["C", 0.6667, 0.6667, 0.4686], ["C", 0.8333, 0.0, 0.4686], ["C", 0.6667, 0.1667, 0.4686], ["C", 0.8333, 0.5, 0.4686], ["C", 0.0, 0.8333, 0.4686], ["C", 0.0, 0.3333, 0.4686], ["Si", 0.1667, 0.6667, 0.4279], ["Si", 0.3333, 0.0, 0.4279], ["Si", 0.1667, 0.1667, 0.4279], ["Si", 0.3333, 0.5, 0.4279], ["Si", 0.5, 0.8333, 0.4279], ["Si", 0.5, 0.3333, 0.4279], ["Si", 0.6667, 0.6667, 0.4279], ["Si", 0.8333, 0.0, 0.4279], ["Si", 0.6667, 0.1667, 0.4279], ["Si", 0.8333, 0.5, 0.4279], ["Si", 0.0, 0.8333, 0.4279], ["Si", 0.0, 0.3333, 0.4279], ["C", 1.0, 0.5, 0.4145], ["C", 0.1667, 0.8333, 0.4145], ["C", 0.0, 0.0, 0.4145], ["C", 0.1667, 0.3333, 0.4145], ["C", 0.3333, 0.6667, 0.4145], ["C", 0.3333, 0.1667, 0.4145], ["C", 0.5, 0.5, 0.4145], ["C", 0.6667, 0.8333, 0.4145], ["C", 0.5, 1.0, 0.4145], ["C", 0.6667, 0.3333, 0.4145], ["C", 0.8333, 0.6667, 0.4145], ["C", 0.8333, 0.1667, 0.4145], ["Si", 1.0, 0.5, 0.3736], ["Si", 0.1667, 0.8333, 0.3736], ["Si", 0.0, 0.0, 0.3736], ["Si", 0.1667, 0.3333, 0.3736], ["Si", 0.3333, 0.6667, 0.3736], ["Si", 0.3333, 0.1667, 0.3736], ["Si", 0.5, 0.5, 0.3736], ["Si", 0.6667, 0.8333, 0.3736], ["Si", 0.5, 1.0, 0.3736], ["Si", 0.6667, 0.3333, 0.3736], ["Si", 0.8333, 0.6667, 0.3736], ["Si", 0.8333, 0.1667, 0.3736], ["C", 0.1667, 0.6667, 0.36], ["C", 0.3333, 0.0, 0.36], ["C", 0.1667, 0.1667, 0.36], ["C", 0.3333, 0.5, 0.36], ["C", 0.5, 0.8333, 0.36], ["C", 0.5, 0.3333, 0.36], ["C", 0.6667, 0.6667, 0.36], ["C", 0.8333, 0.0, 0.36], ["C", 0.6667, 0.1667, 0.36], ["C", 0.8333, 0.5, 0.36], ["C", 0.0, 0.8333, 0.36], ["C", 0.0, 0.3333, 0.36], ["H", 0.1667, 0.6667, 0.337], ["H", 0.3333, 0.0, 0.337], ["H", 0.1667, 0.1667, 0.337], ["H", 0.3333, 0.5, 0.337], ["H", 0.5, 0.8333, 0.337], ["H", 0.5, 0.3333, 0.337], ["H", 0.6667, 0.6667, 0.337], ["H", 0.8333, 0.0, 0.337], ["H", 0.6667, 0.1667, 0.337], ["H", 0.8333, 0.5, 0.337], ["H", 0.0, 0.8333, 0.337], ["H", 0.0, 0.3333, 0.337], ["Si", 0.9982, 0.5014, 0.0001], ["Si", 0.1646, 0.8349, 0.9999], ["Si", 0.9962, 0.0009, 0.9999], ["Si", 0.1628, 0.3346, 0.9998], ["Si", 0.3326, 0.6685, 0.9994], ["Si", 0.3278, 0.166, 0.9998], ["Si", 0.4999, 0.5036, 0.0001], ["Si", 0.6663, 0.836, 0.0009], ["Si", 0.5014, 0.0038, 0.0002], ["Si", 0.6618, 0.3326, 0.9983], ["Si", 0.8328, 0.6674, 0.9998], ["Si", 0.8326, 0.1691, 0.0008], ["C", 0.1659, 0.6684, 0.013], ["C", 0.3326, 0.0011, 0.0131], ["C", 0.1635, 0.1681, 0.0133], ["C", 0.3318, 0.5017, 0.013], ["C", 0.4986, 0.8349, 0.0133], ["C", 0.4966, 0.3342, 0.0127], ["C", 0.6671, 0.6689, 0.0135], ["C", 0.8317, 0.002, 0.014], ["C", 0.6659, 0.1692, 0.0134], ["C", 0.8301, 0.4995, 0.0127], ["C", 0.9987, 0.8343, 0.0133], ["C", 0.9986, 0.3356, 0.0138], ["Si", 0.1666, 0.6669, 0.054], ["Si", 0.3332, 0.0, 0.0541], ["Si", 0.1661, 0.167, 0.054], ["Si", 0.3329, 0.5001, 0.054], ["Si", 0.4996, 0.8335, 0.0542], ["Si", 0.4993, 0.3333, 0.0538], ["Si", 0.667, 0.667, 0.0543], ["Si", 0.8332, 0.0003, 0.0544], ["Si", 0.6664, 0.1672, 0.0541], ["Si", 0.8324, 0.4994, 0.0538], ["Si", 0.9998, 0.8333, 0.0541], ["Si", 0.9997, 0.3336, 0.0543], ["C", 0.1667, 0.5, 0.0677], ["C", 0.3333, 0.8333, 0.0677], ["C", 0.1667, 1.0, 0.0677], ["C", 0.3333, 0.3333, 0.0677], ["C", 0.5, 0.6667, 0.0677], ["C", 0.5, 0.1667, 0.0677], ["C", 0.6667, 0.5, 0.0677], ["C", 0.8333, 0.8333, 0.0677], ["C", 0.6667, 1.0, 0.0677], ["C", 0.8333, 0.3333, 0.0677], ["C", 0.0, 0.6667, 0.0677], ["C", 0.0, 0.1667, 0.0677], ["Si", 0.1667, 0.5, 0.1086], ["Si", 0.3333, 0.8333, 0.1086], ["Si", 0.1667, 1.0, 0.1086], ["Si", 0.3333, 0.3333, 0.1086], ["Si", 0.5, 0.6667, 0.1086], ["Si", 0.5, 0.1667, 0.1086], ["Si", 0.6667, 0.5, 0.1086], ["Si", 0.8333, 0.8333, 0.1086], ["Si", 0.6667, 1.0, 0.1086], ["Si", 0.8333, 0.3333, 0.1086], ["Si", 0.0, 0.6667, 0.1086], ["Si", 0.0, 0.1667, 0.1086], ["C", 0.1667, 0.6667, 0.1221], ["C", 0.3333, 0.0, 0.1221], ["C", 0.1667, 0.1667, 0.1221], ["C", 0.3333, 0.5, 0.1221], ["C", 0.5, 0.8333, 0.1221], ["C", 0.5, 0.3333, 0.1221], ["C", 0.6667, 0.6667, 0.1221], ["C", 0.8333, 0.0, 0.1221], ["C", 0.6667, 0.1667, 0.1221], ["C", 0.8333, 0.5, 0.1221], ["C", 0.0, 0.8333, 0.1221], ["C", 0.0, 0.3333, 0.1221], ["Si", 0.1667, 0.6667, 0.1628], ["Si", 0.3333, 0.0, 0.1628], ["Si", 0.1667, 0.1667, 0.1628], ["Si", 0.3333, 0.5, 0.1628], ["Si", 0.5, 0.8333, 0.1628], ["Si", 0.5, 0.3333, 0.1628], ["Si", 0.6667, 0.6667, 0.1628], ["Si", 0.8333, 0.0, 0.1628], ["Si", 0.6667, 0.1667, 0.1628], ["Si", 0.8333, 0.5, 0.1628], ["Si", 0.0, 0.8333, 0.1628], ["Si", 0.0, 0.3333, 0.1628], ["C", 1.0, 0.5, 0.1763], ["C", 0.1667, 0.8333, 0.1763], ["C", 0.0, 0.0, 0.1763], ["C", 0.1667, 0.3333, 0.1763], ["C", 0.3333, 0.6667, 0.1763], ["C", 0.3333, 0.1667, 0.1763], ["C", 0.5, 0.5, 0.1763], ["C", 0.6667, 0.8333, 0.1763], ["C", 0.5, 1.0, 0.1763], ["C", 0.6667, 0.3333, 0.1763], ["C", 0.8333, 0.6667, 0.1763], ["C", 0.8333, 0.1667, 0.1763], ["Si", 1.0, 0.5, 0.2171], ["Si", 0.1667, 0.8333, 0.2171], ["Si", 0.0, 0.0, 0.2171], ["Si", 0.1667, 0.3333, 0.2171], ["Si", 0.3333, 0.6667, 0.2171], ["Si", 0.3333, 0.1667, 0.2171], ["Si", 0.5, 0.5, 0.2171], ["Si", 0.6667, 0.8333, 0.2171], ["Si", 0.5, 1.0, 0.2171], ["Si", 0.6667, 0.3333, 0.2171], ["Si", 0.8333, 0.6667, 0.2171], ["Si", 0.8333, 0.1667, 0.2171], ["C", 0.1667, 0.6667, 0.2307], ["C", 0.3333, 0.0, 0.2307], ["C", 0.1667, 0.1667, 0.2307], ["C", 0.3333, 0.5, 0.2307], ["C", 0.5, 0.8333, 0.2307], ["C", 0.5, 0.3333, 0.2307], ["C", 0.6667, 0.6667, 0.2307], ["C", 0.8333, 0.0, 0.2307], ["C", 0.6667, 0.1667, 0.2307], ["C", 0.8333, 0.5, 0.2307], ["C", 0.0, 0.8333, 0.2307], ["C", 0.0, 0.3333, 0.2307], ["H", 0.1667, 0.6667, 0.2538], ["H", 0.3333, 0.0, 0.2538], ["H", 0.1667, 0.1667, 0.2538], ["H", 0.3333, 0.5, 0.2538], ["H", 0.5, 0.8333, 0.2538], ["H", 0.5, 0.3333, 0.2538], ["H", 0.6667, 0.6667, 0.2538], ["H", 0.8333, 0.0, 0.2538], ["H", 0.6667, 0.1667, 0.2538], ["H", 0.8333, 0.5, 0.2538], ["H", 0.0, 0.8333, 0.2538], ["H", 0.0, 0.3333, 0.2538], ["O", 0.1569, 0.4148, 0.9094], ["Sc", 0.917, 0.0753, 0.8818], ["Sc", 0.4301, 0.0885, 0.6582], ["Sc", 0.1279, 0.0047, 0.9365], ["Sc", 0.035, 0.8121, 0.7636], ["O", 0.4898, 0.6153, 0.9097], ["O", 0.3143, 0.1529, 0.9645], ["O", 0.0265, 0.9923, 0.6836], ["O", 0.9215, 0.3644, 0.6787], ["O", 0.8271, 0.6191, 0.7528], ["O", 0.5559, 0.2753, 0.8909], ["O", 0.7998, 0.7407, 0.6848], ["O", 0.4545, 0.5284, 0.6802], ["O", 0.8972, 0.4437, 0.9124], ["O", 0.1655, 0.836, 0.9638], ["Sc", 0.4608, 0.6773, 0.7069], ["O", 0.8266, 0.6588, 0.6275], ["O", 0.9146, 0.4083, 0.7938], ["Sc", 0.979, 0.3386, 0.937], ["O", 0.697, 0.9794, 0.8565], ["O", 0.2362, 0.6153, 0.6928], ["O", 0.8227, 0.1667, 0.9089], ["O", 0.1083, 0.0006, 0.7877], ["Sc", 0.9578, 0.6243, 0.9341], ["Sc", 0.0032, 0.1504, 0.6519], ["O", 0.3484, 0.1772, 0.6273], ["O", 0.1426, 0.2111, 0.7395], ["O", 0.7314, 0.5855, 0.9078], ["O", 0.3262, 0.668, 0.6259], ["Sc", 0.582, 0.8068, 0.8843], ["Hf", 0.2444, 0.7967, 0.7169], ["O", 0.1702, 0.5688, 0.8481], ["O", 0.9262, 0.9315, 0.853], ["Hf", 0.192, 0.6909, 0.6518], ["O", 0.9976, 0.5025, 0.9646], ["O", 0.6047, 0.8231, 0.6818], ["Sc", 0.7006, 0.5442, 0.7128], ["O", 0.8342, 0.1712, 0.9653], ["Sc", 0.6745, 0.6821, 0.9398], ["O", 0.0831, 0.6539, 0.7414], ["Sc", 0.5336, 0.4728, 0.8866], ["O", 0.2266, 0.9906, 0.8552], ["Sc", 0.805, 0.915, 0.7063], ["O", 0.4171, 0.8201, 0.7356], ["O", 0.6893, 0.3303, 0.6253], ["Sc", 0.6968, 0.0049, 0.9384], ["Sc", 0.5854, 0.9537, 0.7658], ["O", 0.2969, 0.8817, 0.6758], ["Sc", 0.7237, 0.7273, 0.7676], ["O", 0.163, 0.2776, 0.6819], ["Sc", 0.1625, 0.8228, 0.8831], ["O", 0.171, 0.3177, 0.6269], ["O", 0.8308, 0.6656, 0.9641], ["Sc", 0.3276, 0.4653, 0.9372], ["O", 0.6006, 0.6506, 0.7316], ["O", 0.3909, 0.3335, 0.9182], ["O", 0.3671, 0.2029, 0.6845], ["O", 0.5059, 0.5214, 0.9647], ["Hf", 0.336, 0.8373, 0.9387], ["O", 0.0049, 0.6589, 0.6722], ["O", 0.5073, 0.0044, 0.9641], ["O", 0.6063, 0.1196, 0.6783], ["Sc", 0.0929, 0.3973, 0.7022], ["Sc", 0.6624, 0.995, 0.6529], ["O", 0.5117, 0.8996, 0.9133], ["Hf", 0.9033, 0.4694, 0.7541], ["O", 0.1922, 0.945, 0.7302], ["O", 0.8364, 0.147, 0.6263], ["O", 0.6663, 0.8275, 0.6265], ["O", 0.0156, 0.5211, 0.6258], ["Sc", 0.9973, 0.5573, 0.829], ["O", 0.108, 0.1094, 0.9007], ["Sc", 0.7982, 0.2154, 0.8155], ["O", 0.0002, 0.2457, 0.8556], ["Sc", 0.6315, 0.6541, 0.6546], ["O", 0.4985, 0.4953, 0.6256], ["O", 0.8708, 0.075, 0.8031], ["O", 0.3407, 0.3619, 0.8625], ["O", 0.6695, 0.84, 0.9652], ["Sc", 0.0596, 0.8869, 0.825], ["Hf", 0.191, 0.1174, 0.709], ["Sc", 0.3488, 0.3471, 0.655], ["O", 0.1558, 0.8282, 0.6262], ["O", 0.7323, 0.3702, 0.7266], ["Hf", 0.7501, 0.8803, 0.8249], ["O", 0.8446, 0.7813, 0.8036], ["Hf", 0.8352, 0.4602, 0.6544], ["O", 0.1565, 0.3438, 0.9644], ["Sc", 0.8461, 0.7501, 0.8798], ["O", 0.7616, 0.8742, 0.9086], ["O", 0.8402, 0.0839, 0.6812], ["Sc", 0.9775, 0.8222, 0.6558], ["Sc", 0.2994, 0.1633, 0.8811], ["O", 0.8169, 0.3655, 0.8468], ["O", 0.9608, 0.337, 0.7348], ["O", 0.9967, 0.9885, 0.6265], ["Sc", 0.7634, 0.2032, 0.7086], ["O", 0.9918, 0.9981, 0.965], ["O", 0.6439, 0.3214, 0.9633], ["Sc", 0.003, 0.0866, 0.77], ["O", 0.6133, 0.8095, 0.7895], ["O", 0.6766, 0.4713, 0.6735], ["Hf", 0.1792, 0.4101, 0.8674], ["O", 0.0679, 0.7293, 0.8004], ["O", 0.6289, 0.1113, 0.7917], ["Sc", 0.757, 0.2994, 0.8859], ["O", 0.3355, 0.6757, 0.9634], ["O", 0.6487, 0.6928, 0.858], ["O", 0.8946, 0.8991, 0.7467], ["O", 0.5034, 0.9986, 0.6263], ["O", 0.7287, 0.0286, 0.7343], ["O", 0.986, 0.7073, 0.8567], ["Sc", 0.4816, 0.2228, 0.9357], ["O", 0.01, 0.8156, 0.9107], ["O", 0.3114, 0.0121, 0.9147], ["O", 0.1807, 0.7011, 0.9132]]}, "definitions": "The barrier for holes is the channel's valence edge less the insulator's, and that for electrons is the insulator's conduction edge less the channel's. By our own rule, the glass's valence edge passes over one filled level for every 20 anions, which in oxides usually puts it 0.2 to 0.7 eV under the highest, and with nitrogen can put it further. Its conduction edge passes over up to as many empty levels that are spread over fewer than ten atoms.", "run_times": ["r²SCAN and HSE06 on the channel's crystal (8 atoms): 8 s on 16 vCPUs (Intel Xeon).", "melt, quench and vibrations of the glass with PET-MAD, 6 runs (104 atoms): 899 to 1,171 s each on 4 vCPUs (Intel Xeon).", "r²SCAN relaxation of the glass in the DFT code, 6 runs (104 atoms): 169 to 584 s each on 16 vCPUs (AMD EPYC, Intel Xeon).", "levels of the glass in the DFT code, once with HSE06 and twice with dielectric-dependent PBE0, 6 runs (104 atoms): 291 to 599 s each on 16 vCPUs (AMD EPYC, Intel Xeon).", "melt and quench of the insulator on the channel with PET-MAD, 10 runs (284 atoms): 806 to 1,730 s each on 16 vCPUs (AMD EPYC, Intel Xeon).", "r²SCAN relaxation of the stack in the DFT code, 10 runs (380 atoms): 198 to 506 s each on 16 vCPUs (AMD EPYC, Intel Xeon)."]}